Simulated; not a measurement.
{"material": "CuGa₂ on SiGe(110)", "family": "metallic compounds on silicon and germanium", "design": {"semiconductor": "SiGe", "face": "(110)", "contact": "CuGa2"}, "name": "CuGa₂ on SiGe(110)", "semiconductor": "SiGe", "semiconductor_face": "(110)", "contact": "CuGa2", "contact_structure": "relaxed from COD 1524302", "contact_space_group": "P4/mmm", "spin": "none, so any magnetic order is left out", "terminating_element": null, "segregated_element": null, "method": "Periodic cells of alternating semiconductor and contact, each with two interfaces and its own orientation of the contact, which takes the strain. The learned potential PET-MAD chose each cell's endings and arrangement. Our DFT code then relaxed all but the semiconductor's middle in r²SCAN (PAW, 480 eV). A barrier joins r²SCAN's Fermi level to the bulk's HSE06 band edges through the electrostatic potential in that middle, with spin–orbit coupling in the valence edge. It and the interface energy are means of the cell's two interfaces. The interface energy is against the bulk semiconductor and the strained contact, whose strain energy is the learned potential's, at the chemical potentials given, which are in the middle of any range that is left free, and against the pure element for any added atoms. That with no reservoir has each cell at the potentials that favour it least, of those that the two crystals allow. A relaxation has settled once its forces are under 0.12 eV/Å and the next step promises under 0.03 eV, or once they are under 0.35 eV/Å and two steps have gained under 0.03 eV.", "check_against_measurements": {"summary": "This method failed its comparison with measurements on such contacts. Against published barriers of 12 compound contacts on Si and Ge, half of them sputtered nitrides and most with one reading, it was 0.30 eV off (root mean square). The difference between two contacts was 0.36 eV off, which is worse than the 0.26 eV of predicting none, and had the right sign in only 7 of 18 pairs that differ by 0.2 eV or more. Three of the nitrides, including the worst miss, had an amorphous layer at the interface, which the calculation lacks, but it fails without them too. SiGe and interface energies are unchecked. So these values are this method's, and aren't known to be a real contact's.", "properties": {}}, "notes": ["every interface is clean and at 0 K; the search lets the outer 3 to 4 Å of each crystal mix, which for a reactive metal can take up most or all of the contact, as that may be only 11 Å thick", "the search is short and can miss the lowest arrangement, and the barriers have no image lowering or band bending", "the k-mesh is shifted to leave out the zone's centre, so states at a band's very edge aren't sampled; a negative barrier means that the Fermi level lies in the band, and its size is rough", "VASP supplied the band edges' small steps from the k-mesh to the true extrema, and the spin–orbit shift", "SiGe is an ordered crystal, which stands for the alloy with equal parts"], "caution": "Some of these results are doubtful; see the notes after them.", "electron_barrier_eV": 0.88, "hole_barrier_eV": 0.15, "hse06_band_gap_eV": 1.03, "interface_energy_J_per_m2": 0.74, "interface_energy_with_no_reservoir_J_per_m2": 0.79, "values_are": "means over the cells", "cells_without_a_result": 0, "barrier_standard_error_eV": 0.07, "barrier_standard_error_is": "from the 0.14 eV by which such a contact's cells usually scatter", "chemical_potentials_against_the_elements_eV": {"Si": 0.01, "Ge": 0.01, "Cu": -0.12, "Ga": -0.06}, "cells": [{"contact_face": "(001)", "contact_strains_percent": [-0.5, -1.5], "area_angstrom2": 108.7, "formula": "Cu28Ga66Ge65Si65", "electron_barrier_eV": 0.77, "hole_barrier_eV": 0.27, "interface_energy_J_per_m2": 0.8, "k_mesh": [6, 2, 1], "largest_force_eV_per_angstrom": 0.042, "relaxation_settled": true, "thickest_mixed_layer_angstrom": 0.0, "contact_atoms": 94, "contact_atoms_over_3.6_angstrom_from_the_semiconductors": 70, "structure_from_the_learned_potential": {"lattice_angstrom": [[0.0, 5.545, 0.0], [-19.603, 0.0, 0.0], [-0.971, 2.742, 39.264]], "species": ["Ga", "Ga", "Ga", "Ga", "Ga", "Ga", "Ga", "Ga", "Ga", "Ga", "Ga", "Ga", "Ga", "Ga", "Ga", "Ga", "Ga", "Ga", "Ga", "Ga", "Ga", "Ga", "Ga", "Ga", "Si", "Si", "Si", "Si", "Si", "Ge", "Ge", "Ge", "Ge", "Ge", "Ge", "Ge", "Ge", "Ge", "Ge", "Si", "Si", "Si", "Si", "Si", "Si", "Si", "Si", "Si", "Si", "Ge", "Ge", "Ge", "Ge", "Ge", "Si", "Si", "Si", "Si", "Si", "Ge", "Ge", "Ge", "Ge", "Ge", "Si", "Si", "Si", "Si", "Si", "Ge", "Ge", "Ge", "Ge", "Ge", "Si", "Si", "Si", "Si", "Si", "Ge", "Ge", "Ge", "Ge", "Ge", "Si", "Si", "Si", "Si", "Si", "Ge", "Ge", "Ge", "Ge", "Ge", "Si", "Si", "Si", "Si", "Si", "Ge", "Ge", "Ge", "Ge", "Ge", "Si", "Si", "Si", "Si", "Si", "Ge", "Ge", "Ge", "Ge", "Ge", "Si", "Si", "Si", "Si", "Si", "Ge", "Ge", "Ge", "Ge", "Ge", "Ge", "Ge", "Ge", "Ge", "Ge", "Si", "Si", "Si", "Si", "Si", "Si", "Si", "Si", "Si", "Si", "Ge", "Ge", "Ge", "Ge", "Ge", "Ge", "Ge", "Ge", "Ge", "Ge", "Si", "Si", "Si", "Si", "Si", "Ga", "Ga", "Ga", "Ga", "Ga", "Ga", "Ga", "Ga", "Ga", "Ga", "Ga", "Ga", "Ga", "Ga", "Cu", "Cu", "Cu", "Cu", "Cu", "Cu", "Cu", "Cu", "Cu", "Cu", "Cu", "Cu", "Cu", "Cu", "Ga", "Ga", "Ga", "Ga", "Ga", "Ga", "Ga", "Ga", "Ga", "Ga", "Ga", "Ga", "Ga", "Ga", "Ga", "Ga", "Ga", "Ga", "Ga", "Ga", "Ga", "Ga", "Ga", "Ga", "Ga", "Ga", "Ga", "Ga", "Cu", "Cu", "Cu", "Cu", "Cu", "Cu", "Cu", "Cu", "Cu", "Cu", "Cu", "Cu", "Cu", "Cu"], "cartesian_positions_angstrom": [[-18.132, 2.19, -16.123], [-4.121, 4.692, -16.106], [-15.292, 4.709, -16.11], [-1.284, 2.149, -16.127], [-9.708, 2.238, -16.11], [-12.546, 4.772, -16.121], [-6.881, 4.796, -16.106], [-6.938, 2.095, -16.104], [-12.483, 2.071, -16.08], [-1.346, 4.852, -16.057], [-18.08, 4.9, -15.974], [-15.329, 2.001, -15.954], [-4.092, 1.984, -15.9], [-9.724, 4.954, -15.871], [-0.042, 5.369, -13.899], [-13.674, 1.604, -13.874], [-5.909, 1.6, -13.857], [-7.801, 5.393, -13.857], [-11.754, 5.417, -13.855], [-1.952, 1.565, -13.819], [-15.685, 5.501, -13.814], [-17.656, 1.505, -13.807], [-3.907, 5.511, -13.8], [-9.78, 1.472, -13.781], [-13.713, 2.79, -11.79], [-5.872, 2.796, -11.781], [-17.642, 2.788, -11.785], [-9.79, 2.764, -11.769], [-1.955, 2.803, -11.776], [-11.748, 4.134, -11.766], [-15.669, 4.149, -11.768], [0.007, 4.149, -11.766], [-7.835, 4.134, -11.757], [-3.918, 4.165, -11.753], [-13.715, 1.38, -9.84], [-5.873, 1.387, -9.831], [-1.956, 1.395, -9.826], [-17.632, 1.393, -9.825], [-9.795, 1.38, -9.809], [-11.754, 5.538, -9.825], [0.006, 5.557, -9.83], [-7.835, 5.544, -9.821], [-15.679, 5.542, -9.819], [-3.914, 5.551, -9.805], [-13.718, 2.761, -7.864], [-5.877, 2.766, -7.857], [-17.639, 2.77, -7.855], [-9.798, 2.768, -7.848], [-1.953, 2.771, -7.854], [-19.596, 4.167, -7.86], [-11.759, 4.158, -7.854], [-7.834, 4.16, -7.852], [-15.675, 4.158, -7.852], [-3.915, 4.159, -7.846], [-11.762, -0.004, -5.887], [-7.839, -0.003, -5.886], [-3.918, -0.001, -5.883], [0.003, -0.002, -5.888], [-15.68, -0.002, -5.886], [-13.719, 1.388, -5.888], [-9.798, 1.386, -5.883], [-5.877, 1.388, -5.886], [-1.955, 1.388, -5.886], [-17.639, 1.388, -5.886], [-9.802, 2.772, -3.921], [-5.881, 2.772, -3.921], [-1.96, 2.772, -3.921], [-17.643, 2.772, -3.921], [-13.722, 2.772, -3.921], [-11.762, 4.158, -3.921], [-7.841, 4.158, -3.921], [-3.921, 4.158, -3.921], [0.0, 4.158, -3.921], [-15.682, 4.158, -3.921], [-7.841, 0.0, -1.96], [-3.921, 0.0, -1.96], [0.0, 0.0, -1.96], [-15.682, 0.0, -1.96], [-11.762, 0.0, -1.96], [-9.802, 1.386, -1.96], [-5.881, 1.386, -1.96], [-1.96, 1.386, -1.96], [-17.643, 1.386, -1.96], [-13.722, 1.386, -1.96], [-5.881, 2.772, 0.0], [-1.96, 2.772, 0.0], [-17.643, 2.772, 0.0], [-13.722, 2.772, 0.0], [-9.802, 2.772, 0.0], [-7.841, 4.158, 0.0], [-3.921, 4.158, 0.0], [0.0, 4.158, 0.0], [-15.682, 4.158, 0.0], [-11.762, 4.158, 0.0], [-3.921, 0.0, 1.96], [0.0, 0.0, 1.96], [-15.682, 0.0, 1.96], [-11.762, 0.0, 1.96], [-7.841, 0.0, 1.96], [-5.881, 1.386, 1.96], [-1.96, 1.386, 1.96], [-17.643, 1.386, 1.96], [-13.722, 1.386, 1.96], [-9.802, 1.386, 1.96], [-1.96, 2.772, 3.921], [-17.643, 2.772, 3.921], [-13.722, 2.772, 3.921], [-9.802, 2.772, 3.921], [-5.881, 2.772, 3.921], [-3.921, 4.158, 3.921], [0.0, 4.158, 3.921], [-15.682, 4.158, 3.921], [-11.762, 4.158, 3.921], [-7.841, 4.158, 3.921], [-0.001, 0.001, 5.882], [-15.688, 0.0, 5.883], [-11.765, -0.006, 5.888], [-7.846, 0.003, 5.881], [-3.925, -0.007, 5.888], [-1.964, 1.382, 5.884], [-17.644, 1.394, 5.894], [-13.723, 1.382, 5.885], [-9.806, 1.388, 5.889], [-5.881, 1.386, 5.886], [-7.846, 4.156, 7.838], [-19.613, 4.157, 7.842], [-15.681, 4.157, 7.845], [-3.922, 4.148, 7.853], [-11.772, 4.149, 7.854], [-1.962, 2.762, 7.85], [-13.732, 2.761, 7.852], [-5.892, 2.767, 7.855], [-9.803, 2.768, 7.859], [-17.649, 2.776, 7.869], [-3.925, 5.582, 9.786], [-11.776, 5.578, 9.79], [-15.69, 5.547, 9.804], [-0.013, 5.54, 9.804], [-7.85, 5.512, 9.818], [-17.654, 1.337, 9.803], [-9.801, 1.349, 9.805], [-5.898, 1.354, 9.802], [-1.964, 1.396, 9.83], [-13.735, 1.4, 9.837], [-19.554, 4.126, 11.728], [-15.756, 4.137, 11.728], [-7.852, 4.055, 11.736], [-11.716, 4.232, 11.738], [-3.972, 4.246, 11.74], [-1.999, 2.821, 11.786], [-5.844, 2.69, 11.785], [-13.707, 2.834, 11.791], [-9.85, 2.668, 11.797], [-17.653, 2.598, 11.827], [-7.896, 2.037, 14.024], [-2.25, 1.948, 14.004], [-13.514, 1.943, 14.006], [-7.881, 4.905, 14.031], [-5.141, 1.988, 14.024], [-19.128, 4.889, 14.04], [-16.238, 4.883, 14.042], [-19.032, 2.034, 14.043], [-16.338, 2.033, 14.042], [-10.637, 1.992, 14.032], [-13.451, 4.795, 14.069], [-2.319, 4.8, 14.067], [-10.734, 4.835, 14.059], [-5.031, 4.828, 14.063], [-0.877, 3.423, 15.68], [-6.49, 3.433, 15.684], [-14.892, 3.418, 15.685], [-9.283, 3.437, 15.686], [-3.69, 3.402, 15.686], [-12.079, 3.405, 15.689], [-17.686, 3.452, 15.693], [-3.693, 0.7, 15.716], [-17.683, 0.632, 15.72], [-12.076, 0.695, 15.721], [-6.472, 0.646, 15.722], [-9.301, 0.644, 15.725], [-0.882, 0.675, 15.728], [-14.89, 0.676, 15.729], [-10.679, 2.054, 17.369], [-7.89, 2.044, 17.345], [-5.095, 2.048, 17.372], [-2.278, 2.054, 17.351], [-19.079, 2.053, 17.358], [-16.299, 2.049, 17.37], [-13.489, 2.05, 17.356], [-10.694, 4.808, 17.369], [-7.882, 4.807, 17.348], [-5.078, 4.803, 17.357], [-2.296, 4.812, 17.343], [-19.095, 4.812, 17.36], [-16.279, 4.807, 17.355], [-13.483, 4.808, 17.339], [-10.683, 2.053, 19.851], [-7.889, 2.06, 19.841], [-5.076, 2.053, 19.858], [-2.282, 2.062, 19.84], [-19.078, 2.061, 19.844], [-16.29, 2.052, 19.856], [-13.471, 2.055, 19.848], [-10.681, 4.806, 19.856], [-7.876, 4.797, 19.842], [-5.078, 4.803, 19.842], [-2.288, 4.804, 19.838], [-19.073, 4.808, 19.853], [-16.289, 4.799, 19.841], [-13.481, 4.795, 19.831], [-9.282, 0.668, 21.448], [-6.479, 0.651, 21.44], [-3.683, 0.655, 21.454], [-0.881, 0.674, 21.435], [-17.681, 0.661, 21.463], [-14.885, 0.644, 21.43], [-12.083, 0.661, 21.452], [-9.309, 3.423, 21.523], [-6.461, 3.437, 21.516], [-3.7, 3.442, 21.528], [-0.874, 3.427, 21.502], [-17.68, 3.434, 21.535], [-14.896, 3.438, 21.504], [-12.059, 3.425, 21.528]]}, "structure_relaxed_in_r2scan": {"lattice_angstrom": [[0.0, 5.545, 0.0], [-19.603, 0.0, 0.0], [-0.817, 2.772, 39.119]], "species": ["Ga", "Ga", "Ga", "Ga", "Ga", "Ga", "Ga", "Ga", "Ga", "Ga", "Ga", "Ga", "Ga", "Ga", "Ga", "Ga", "Ga", "Ga", "Ga", "Ga", "Ga", "Ga", "Ga", "Ga", "Si", "Si", "Si", "Si", "Si", "Ge", "Ge", "Ge", "Ge", "Ge", "Ge", "Ge", "Ge", "Ge", "Ge", "Si", "Si", "Si", "Si", "Si", "Si", "Si", "Si", "Si", "Si", "Ge", "Ge", "Ge", "Ge", "Ge", "Si", "Si", "Si", "Si", "Si", "Ge", "Ge", "Ge", "Ge", "Ge", "Si", "Si", "Si", "Si", "Si", "Ge", "Ge", "Ge", "Ge", "Ge", "Si", "Si", "Si", "Si", "Si", "Ge", "Ge", "Ge", "Ge", "Ge", "Si", "Si", "Si", "Si", "Si", "Ge", "Ge", "Ge", "Ge", "Ge", "Si", "Si", "Si", "Si", "Si", "Ge", "Ge", "Ge", "Ge", "Ge", "Si", "Si", "Si", "Si", "Si", "Ge", "Ge", "Ge", "Ge", "Ge", "Si", "Si", "Si", "Si", "Si", "Ge", "Ge", "Ge", "Ge", "Ge", "Ge", "Ge", "Ge", "Ge", "Ge", "Si", "Si", "Si", "Si", "Si", "Si", "Si", "Si", "Si", "Si", "Ge", "Ge", "Ge", "Ge", "Ge", "Ge", "Ge", "Ge", "Ge", "Ge", "Si", "Si", "Si", "Si", "Si", "Ga", "Ga", "Ga", "Ga", "Ga", "Ga", "Ga", "Ga", "Ga", "Ga", "Ga", "Ga", "Ga", "Ga", "Cu", "Cu", "Cu", "Cu", "Cu", "Cu", "Cu", "Cu", "Cu", "Cu", "Cu", "Cu", "Cu", "Cu", "Ga", "Ga", "Ga", "Ga", "Ga", "Ga", "Ga", "Ga", "Ga", "Ga", "Ga", "Ga", "Ga", "Ga", "Ga", "Ga", "Ga", "Ga", "Ga", "Ga", "Ga", "Ga", "Ga", "Ga", "Ga", "Ga", "Ga", "Ga", "Cu", "Cu", "Cu", "Cu", "Cu", "Cu", "Cu", "Cu", "Cu", "Cu", "Cu", "Cu", "Cu", "Cu"], "cartesian_positions_angstrom": [[-18.243, 2.13, -16.103], [-4.242, 4.693, -16.11], [-15.412, 4.691, -16.109], [-1.411, 2.147, -16.111], [-9.819, 2.194, -16.127], [-12.657, 4.766, -16.084], [-6.996, 4.75, -16.084], [-7.062, 2.064, -16.069], [-12.59, 2.082, -16.082], [-1.475, 4.836, -15.999], [-18.184, 4.813, -16.033], [-15.448, 1.995, -15.956], [-4.211, 2.005, -15.997], [-9.823, 4.891, -15.923], [0.044, 5.306, -13.936], [-13.677, 1.631, -13.883], [-5.829, 1.665, -13.905], [-7.814, 5.412, -13.862], [-11.716, 5.365, -13.88], [-1.908, 1.54, -13.8], [-15.666, 5.481, -13.819], [-17.618, 1.571, -13.805], [-3.845, 5.449, -13.829], [-9.76, 1.513, -13.791], [-13.683, 2.782, -11.761], [-5.842, 2.777, -11.762], [-17.615, 2.797, -11.744], [-9.767, 2.769, -11.747], [-1.911, 2.792, -11.752], [-11.724, 4.155, -11.742], [-15.638, 4.171, -11.744], [0.039, 4.181, -11.74], [-7.8, 4.152, -11.752], [-3.89, 4.165, -11.739], [-13.696, 1.379, -9.807], [-5.852, 1.375, -9.809], [-1.938, 1.399, -9.793], [-17.608, 1.398, -9.792], [-9.773, 1.387, -9.789], [-11.731, 5.547, -9.795], [0.028, 5.572, -9.796], [-7.816, 5.542, -9.799], [-15.657, 5.545, -9.787], [-3.888, 5.544, -9.788], [-13.703, 2.772, -7.847], [-5.863, 2.771, -7.85], [-17.624, 2.782, -7.835], [-9.783, 2.777, -7.835], [-1.942, 2.783, -7.836], [-19.584, 4.167, -7.843], [-11.744, 4.157, -7.838], [-7.822, 4.157, -7.839], [-15.662, 4.157, -7.831], [-3.904, 4.157, -7.831], [-11.752, 0.001, -5.88], [-7.829, 0.001, -5.88], [-3.911, 0.005, -5.877], [0.011, 0.002, -5.88], [-15.67, 0.005, -5.877], [-13.71, 1.388, -5.883], [-9.79, 1.384, -5.879], [-5.871, 1.388, -5.883], [-1.948, 1.387, -5.88], [-17.633, 1.387, -5.88], [-9.802, 2.772, -3.921], [-5.881, 2.772, -3.921], [-1.96, 2.772, -3.921], [-17.643, 2.772, -3.921], [-13.722, 2.772, -3.921], [-11.762, 4.158, -3.921], [-7.841, 4.158, -3.921], [-3.921, 4.158, -3.921], [0.0, 4.158, -3.921], [-15.682, 4.158, -3.921], [-7.841, 0.0, -1.96], [-3.921, 0.0, -1.96], [0.0, 0.0, -1.96], [-15.682, 0.0, -1.96], [-11.762, 0.0, -1.96], [-9.802, 1.386, -1.96], [-5.881, 1.386, -1.96], [-1.96, 1.386, -1.96], [-17.643, 1.386, -1.96], [-13.722, 1.386, -1.96], [-5.881, 2.772, 0.0], [-1.96, 2.772, 0.0], [-17.643, 2.772, 0.0], [-13.722, 2.772, 0.0], [-9.802, 2.772, 0.0], [-7.841, 4.158, 0.0], [-3.921, 4.158, 0.0], [0.0, 4.158, 0.0], [-15.682, 4.158, 0.0], [-11.762, 4.158, 0.0], [-3.921, 0.0, 1.96], [0.0, 0.0, 1.96], [-15.682, 0.0, 1.96], [-11.762, 0.0, 1.96], [-7.841, 0.0, 1.96], [-5.881, 1.386, 1.96], [-1.96, 1.386, 1.96], [-17.643, 1.386, 1.96], [-13.722, 1.386, 1.96], [-9.802, 1.386, 1.96], [-1.96, 2.772, 3.921], [-17.643, 2.772, 3.921], [-13.722, 2.772, 3.921], [-9.802, 2.772, 3.921], [-5.881, 2.772, 3.921], [-3.921, 4.158, 3.921], [0.0, 4.158, 3.921], [-15.682, 4.158, 3.921], [-11.762, 4.158, 3.921], [-7.841, 4.158, 3.921], [-0.01, 0.0, 5.884], [-15.698, -0.0, 5.884], [-11.775, -0.009, 5.887], [-7.854, 0.001, 5.883], [-3.934, -0.009, 5.886], [-1.973, 1.381, 5.885], [-17.656, 1.395, 5.895], [-13.735, 1.382, 5.886], [-9.817, 1.384, 5.884], [-5.891, 1.384, 5.884], [-7.864, 4.152, 7.84], [-19.634, 4.16, 7.846], [-15.699, 4.161, 7.847], [-3.937, 4.143, 7.85], [-11.79, 4.142, 7.85], [-1.976, 2.763, 7.85], [-13.753, 2.764, 7.851], [-5.912, 2.765, 7.85], [-9.816, 2.764, 7.851], [-17.666, 2.78, 7.87], [-3.948, 5.58, 9.772], [-11.804, 5.582, 9.771], [-15.715, 5.543, 9.808], [-0.042, 5.549, 9.803], [-7.877, 5.489, 9.828], [-17.679, 1.344, 9.802], [-9.822, 1.346, 9.794], [-5.93, 1.341, 9.787], [-1.994, 1.411, 9.836], [-13.762, 1.405, 9.833], [-19.593, 4.147, 11.742], [-15.785, 4.137, 11.748], [-7.882, 4.041, 11.766], [-11.76, 4.252, 11.732], [-4.023, 4.251, 11.734], [-2.038, 2.837, 11.789], [-5.858, 2.687, 11.749], [-13.734, 2.828, 11.785], [-9.916, 2.694, 11.757], [-17.694, 2.606, 11.826], [-7.865, 2.041, 14.311], [-2.218, 1.958, 14.03], [-13.531, 1.959, 14.029], [-7.879, 4.904, 14.071], [-5.17, 1.979, 14.003], [-19.124, 4.9, 14.064], [-16.214, 4.9, 14.068], [-18.986, 2.024, 14.09], [-16.337, 2.022, 14.079], [-10.56, 1.981, 14.016], [-13.453, 4.82, 14.23], [-2.27, 4.822, 14.234], [-10.783, 4.863, 14.042], [-4.941, 4.862, 14.052], [-0.83, 3.4, 15.676], [-6.396, 3.485, 15.663], [-14.901, 3.398, 15.679], [-9.335, 3.49, 15.673], [-3.687, 3.363, 15.658], [-12.041, 3.367, 15.655], [-17.665, 3.469, 15.669], [-3.69, 0.742, 15.724], [-17.664, 0.621, 15.731], [-12.038, 0.74, 15.711], [-6.396, 0.595, 15.731], [-9.334, 0.597, 15.752], [-0.834, 0.704, 15.76], [-14.892, 0.697, 15.766], [-10.658, 2.059, 17.331], [-7.864, 2.058, 17.272], [-5.083, 2.063, 17.338], [-2.258, 2.063, 17.309], [-19.04, 2.073, 17.332], [-16.3, 2.073, 17.337], [-13.462, 2.063, 17.304], [-10.722, 4.794, 17.345], [-7.859, 4.8, 17.275], [-5.024, 4.799, 17.328], [-2.271, 4.802, 17.295], [-19.061, 4.808, 17.311], [-16.268, 4.811, 17.307], [-13.46, 4.801, 17.29], [-10.669, 2.077, 19.798], [-7.857, 2.077, 19.758], [-5.043, 2.067, 19.827], [-2.272, 2.067, 19.796], [-19.066, 2.072, 19.798], [-16.251, 2.067, 19.817], [-13.446, 2.073, 19.801], [-10.642, 4.816, 19.831], [-7.862, 4.806, 19.781], [-5.067, 4.797, 19.796], [-2.254, 4.804, 19.786], [-19.044, 4.803, 19.811], [-16.272, 4.801, 19.79], [-13.456, 4.802, 19.772], [-9.245, 0.7, 21.352], [-6.468, 0.667, 21.34], [-3.66, 0.638, 21.357], [-0.855, 0.669, 21.351], [-17.654, 0.674, 21.358], [-14.854, 0.647, 21.346], [-12.062, 0.667, 21.354], [-9.25, 3.423, 21.449], [-6.459, 3.429, 21.44], [-3.644, 3.44, 21.455], [-0.856, 3.435, 21.446], [-17.642, 3.434, 21.461], [-14.854, 3.443, 21.443], [-12.038, 3.437, 21.453]]}}, {"contact_face": "(001)", "contact_strains_percent": [4.4, -1.5], "area_angstrom2": 65.2, "formula": "Cu24Ga48Ge39Si39", "electron_barrier_eV": 0.86, "hole_barrier_eV": 0.18, "interface_energy_J_per_m2": 0.68, "k_mesh": [6, 2, 1], "largest_force_eV_per_angstrom": 0.069, "relaxation_settled": true, "thickest_mixed_layer_angstrom": 0.0, "contact_atoms": 72, "contact_atoms_over_3.6_angstrom_from_the_semiconductors": 56, "structure_from_the_learned_potential": {"lattice_angstrom": [[0.0, 5.545, 0.0], [-11.762, 0.0, 0.0], [1.836, 2.761, 42.717]], "species": ["Ga", "Ga", "Ga", "Ga", "Ga", "Ga", "Ga", "Ga", "Cu", "Cu", "Cu", "Cu", "Cu", "Cu", "Cu", "Cu", "Ga", "Ga", "Ga", "Ga", "Ga", "Ga", "Ga", "Ga", "Si", "Si", "Si", "Ge", "Ge", "Ge", "Ge", "Ge", "Ge", "Si", "Si", "Si", "Si", "Si", "Si", "Ge", "Ge", "Ge", "Si", "Si", "Si", "Ge", "Ge", "Ge", "Si", "Si", "Si", "Ge", "Ge", "Ge", "Si", "Si", "Si", "Ge", "Ge", "Ge", "Si", "Si", "Si", "Ge", "Ge", "Ge", "Si", "Si", "Si", "Ge", "Ge", "Ge", "Si", "Si", "Si", "Ge", "Ge", "Ge", "Si", "Si", "Si", "Ge", "Ge", "Ge", "Ge", "Ge", "Ge", "Si", "Si", "Si", "Si", "Si", "Si", "Ge", "Ge", "Ge", "Ge", "Ge", "Ge", "Si", "Si", "Si", "Ga", "Ga", "Ga", "Ga", "Ga", "Ga", "Ga", "Ga", "Cu", "Cu", "Cu", "Cu", "Cu", "Cu", "Cu", "Cu", "Ga", "Ga", "Ga", "Ga", "Ga", "Ga", "Ga", "Ga", "Ga", "Ga", "Ga", "Ga", "Ga", "Ga", "Ga", "Ga", "Cu", "Cu", "Cu", "Cu", "Cu", "Cu", "Cu", "Cu", "Ga", "Ga", "Ga", "Ga", "Ga", "Ga", "Ga", "Ga"], "cartesian_positions_angstrom": [[-11.102, 2.061, -17.287], [-11.153, 4.816, -17.284], [-5.273, 2.067, -17.284], [-5.224, 4.82, -17.278], [-8.162, 4.818, -17.264], [-2.288, 2.066, -17.263], [-8.193, 2.054, -17.251], [-2.314, 4.826, -17.245], [-9.677, 0.616, -15.695], [-3.798, 0.739, -15.684], [-0.813, 0.701, -15.679], [-6.688, 0.659, -15.674], [-9.667, 3.481, -15.661], [-3.793, 3.4, -15.653], [-0.815, 3.424, -15.638], [-6.708, 3.452, -15.632], [-2.361, 4.817, -14.11], [-8.26, 2.049, -14.075], [-5.153, 4.839, -14.062], [-11.034, 2.032, -14.047], [-8.146, 4.914, -14.044], [-11.194, 4.887, -14.042], [-2.266, 1.96, -14.017], [-5.327, 1.991, -14.007], [-9.802, 2.607, -11.839], [-1.976, 2.845, -11.798], [-5.826, 2.764, -11.766], [-3.936, 4.292, -11.762], [-7.862, 4.09, -11.743], [-11.687, 4.149, -11.729], [-1.949, 1.424, -9.835], [-9.788, 1.337, -9.817], [-5.883, 1.383, -9.806], [-7.832, 5.522, -9.815], [-0.002, 5.558, -9.805], [-3.908, 0.062, -9.792], [-9.796, 2.773, -7.873], [-5.88, 2.777, -7.848], [-1.951, 2.779, -7.851], [-3.912, 4.162, -7.86], [-11.757, 4.165, -7.847], [-7.835, 4.159, -7.84], [0.006, 0.003, -5.882], [-7.842, 0.005, -5.881], [-3.918, -0.003, -5.888], [-1.957, 1.387, -5.888], [-9.799, 1.394, -5.895], [-5.875, 1.387, -5.885], [-9.802, 2.772, -3.921], [-5.881, 2.772, -3.921], [-1.96, 2.772, -3.921], [0.0, 4.158, -3.921], [-7.841, 4.158, -3.921], [-3.921, 4.158, -3.921], [-7.841, 0.0, -1.96], [-3.921, 0.0, -1.96], [0.0, 0.0, -1.96], [-9.802, 1.386, -1.96], [-5.881, 1.386, -1.96], [-1.96, 1.386, -1.96], [-5.881, 2.772, 0.0], [-1.96, 2.772, 0.0], [-9.802, 2.772, 0.0], [-7.841, 4.158, 0.0], [-3.921, 4.158, 0.0], [0.0, 4.158, 0.0], [-3.921, 0.0, 1.96], [0.0, 0.0, 1.96], [-7.841, 0.0, 1.96], [-5.881, 1.386, 1.96], [-1.96, 1.386, 1.96], [-9.802, 1.386, 1.96], [-1.96, 2.772, 3.921], [-9.802, 2.772, 3.921], [-5.881, 2.772, 3.921], [-3.921, 4.158, 3.921], [0.0, 4.158, 3.921], [-7.841, 4.158, 3.921], [-0.007, 0.003, 5.882], [-7.845, -0.005, 5.888], [-3.921, 0.003, 5.882], [-1.963, 1.393, 5.894], [-9.802, 1.385, 5.886], [-5.885, 1.385, 5.886], [-11.766, 4.159, 7.842], [-3.926, 4.159, 7.842], [-7.845, 4.158, 7.86], [-9.812, 2.774, 7.848], [-5.882, 2.774, 7.849], [-1.966, 2.77, 7.873], [-7.849, 0.055, 9.792], [-3.935, 5.536, 9.807], [-11.766, 5.53, 9.811], [-1.968, 1.329, 9.814], [-9.816, 1.392, 9.815], [-5.883, 1.4, 9.82], [-3.877, 4.116, 11.731], [-0.054, 4.101, 11.734], [-7.855, 4.288, 11.766], [-9.773, 2.787, 11.776], [-5.922, 2.804, 11.781], [-1.974, 2.59, 11.841], [-6.295, 1.962, 14.008], [-9.355, 1.972, 14.009], [-0.421, 4.895, 14.037], [-3.462, 4.885, 14.039], [-0.552, 2.033, 14.055], [-3.324, 2.032, 14.057], [-6.423, 4.814, 14.082], [-9.209, 4.815, 14.085], [-4.878, 3.426, 15.63], [-10.773, 3.432, 15.631], [-7.817, 3.387, 15.651], [-1.937, 3.469, 15.657], [-10.754, 0.664, 15.667], [-4.875, 0.672, 15.668], [-7.827, 0.729, 15.676], [-1.946, 0.609, 15.688], [-6.365, 4.816, 17.252], [-9.275, 4.812, 17.259], [-0.483, 2.047, 17.261], [-9.318, 2.058, 17.269], [-6.329, 2.054, 17.266], [-3.395, 2.051, 17.268], [-3.436, 4.807, 17.269], [-0.447, 4.811, 17.267], [-6.349, 4.814, 19.741], [-3.41, 4.815, 19.758], [-0.463, 4.815, 19.754], [-9.286, 4.815, 19.749], [-6.344, 2.042, 19.752], [-3.404, 2.042, 19.756], [-0.47, 2.043, 19.747], [-9.291, 2.042, 19.756], [-4.886, 3.434, 21.355], [-1.934, 3.43, 21.357], [-10.766, 3.431, 21.355], [-7.814, 3.434, 21.352], [-4.886, 0.658, 21.356], [-1.933, 0.662, 21.358], [-10.766, 0.662, 21.356], [-7.814, 0.658, 21.353], [-6.352, 4.816, 22.973], [-3.414, 4.816, 22.949], [-0.466, 4.816, 22.964], [-9.287, 4.816, 22.948], [-6.348, 2.044, 22.962], [-3.408, 2.044, 22.954], [-0.471, 2.044, 22.978], [-9.293, 2.045, 22.948]]}, "structure_relaxed_in_r2scan": {"lattice_angstrom": [[0.0, 5.545, 0.0], [-11.762, 0.0, 0.0], [1.762, 2.755, 42.51]], "species": ["Ga", "Ga", "Ga", "Ga", "Ga", "Ga", "Ga", "Ga", "Cu", "Cu", "Cu", "Cu", "Cu", "Cu", "Cu", "Cu", "Ga", "Ga", "Ga", "Ga", "Ga", "Ga", "Ga", "Ga", "Si", "Si", "Si", "Ge", "Ge", "Ge", "Ge", "Ge", "Ge", "Si", "Si", "Si", "Si", "Si", "Si", "Ge", "Ge", "Ge", "Si", "Si", "Si", "Ge", "Ge", "Ge", "Si", "Si", "Si", "Ge", "Ge", "Ge", "Si", "Si", "Si", "Ge", "Ge", "Ge", "Si", "Si", "Si", "Ge", "Ge", "Ge", "Si", "Si", "Si", "Ge", "Ge", "Ge", "Si", "Si", "Si", "Ge", "Ge", "Ge", "Si", "Si", "Si", "Ge", "Ge", "Ge", "Ge", "Ge", "Ge", "Si", "Si", "Si", "Si", "Si", "Si", "Ge", "Ge", "Ge", "Ge", "Ge", "Ge", "Si", "Si", "Si", "Ga", "Ga", "Ga", "Ga", "Ga", "Ga", "Ga", "Ga", "Cu", "Cu", "Cu", "Cu", "Cu", "Cu", "Cu", "Cu", "Ga", "Ga", "Ga", "Ga", "Ga", "Ga", "Ga", "Ga", "Ga", "Ga", "Ga", "Ga", "Ga", "Ga", "Ga", "Ga", "Cu", "Cu", "Cu", "Cu", "Cu", "Cu", "Cu", "Cu", "Ga", "Ga", "Ga", "Ga", "Ga", "Ga", "Ga", "Ga"], "cartesian_positions_angstrom": [[-10.996, 2.072, -17.278], [-11.13, 4.828, -17.259], [-5.23, 2.074, -17.267], [-5.098, 4.83, -17.276], [-8.084, 4.814, -17.124], [-2.2, 2.091, -17.121], [-8.101, 2.058, -17.179], [-2.222, 4.848, -17.165], [-9.686, 0.576, -15.703], [-3.796, 0.794, -15.683], [-0.624, 0.786, -15.646], [-6.496, 0.582, -15.668], [-9.694, 3.522, -15.642], [-3.808, 3.371, -15.63], [-0.616, 3.367, -15.592], [-6.493, 3.529, -15.608], [-2.217, 4.846, -14.422], [-8.095, 2.051, -14.452], [-4.949, 4.896, -13.999], [-10.795, 1.996, -13.967], [-8.117, 4.914, -14.112], [-11.155, 4.894, -13.996], [-2.233, 1.991, -14.077], [-5.294, 2.0, -13.975], [-9.983, 2.661, -11.737], [-2.078, 2.875, -11.817], [-5.908, 2.707, -11.725], [-4.08, 4.263, -11.718], [-7.955, 4.034, -11.799], [-11.81, 4.215, -11.695], [-2.034, 1.456, -9.839], [-9.856, 1.325, -9.78], [-5.975, 1.338, -9.784], [-7.915, 5.468, -9.836], [-0.092, 5.588, -9.767], [-3.977, 0.055, -9.768], [-9.841, 2.764, -7.85], [-5.93, 2.763, -7.846], [-2.004, 2.783, -7.843], [-3.962, 4.16, -7.844], [-11.81, 4.159, -7.838], [-7.884, 4.144, -7.841], [-0.022, -0.002, -5.878], [-7.866, -0.0, -5.886], [-3.948, -0.004, -5.88], [-1.986, 1.383, -5.887], [-9.828, 1.387, -5.882], [-5.904, 1.386, -5.881], [-9.802, 2.772, -3.921], [-5.881, 2.772, -3.921], [-1.96, 2.772, -3.921], [0.0, 4.158, -3.921], [-7.841, 4.158, -3.921], [-3.921, 4.158, -3.921], [-7.841, 0.0, -1.96], [-3.921, 0.0, -1.96], [0.0, 0.0, -1.96], [-9.802, 1.386, -1.96], [-5.881, 1.386, -1.96], [-1.96, 1.386, -1.96], [-5.881, 2.772, 0.0], [-1.96, 2.772, 0.0], [-9.802, 2.772, 0.0], [-7.841, 4.158, 0.0], [-3.921, 4.158, 0.0], [0.0, 4.158, 0.0], [-3.921, 0.0, 1.96], [0.0, 0.0, 1.96], [-7.841, 0.0, 1.96], [-5.881, 1.386, 1.96], [-1.96, 1.386, 1.96], [-9.802, 1.386, 1.96], [-1.96, 2.772, 3.921], [-9.802, 2.772, 3.921], [-5.881, 2.772, 3.921], [-3.921, 4.158, 3.921], [0.0, 4.158, 3.921], [-7.841, 4.158, 3.921], [-0.006, -0.002, 5.889], [-7.846, -0.009, 5.893], [-3.922, -0.003, 5.888], [-1.965, 1.392, 5.896], [-9.803, 1.384, 5.889], [-5.887, 1.384, 5.89], [-11.767, 4.151, 7.851], [-3.932, 4.154, 7.852], [-7.848, 4.156, 7.87], [-9.814, 2.766, 7.858], [-5.884, 2.769, 7.857], [-1.967, 2.762, 7.88], [-7.85, 0.048, 9.805], [-3.938, 5.532, 9.818], [-11.772, 5.511, 9.826], [-1.969, 1.327, 9.826], [-9.824, 1.384, 9.827], [-5.886, 1.406, 9.836], [-3.885, 4.122, 11.759], [-0.054, 4.096, 11.777], [-7.865, 4.323, 11.816], [-9.758, 2.78, 11.784], [-5.943, 2.807, 11.802], [-1.985, 2.575, 11.862], [-6.312, 1.967, 14.046], [-9.319, 1.974, 14.031], [-0.445, 4.91, 14.081], [-3.422, 4.9, 14.066], [-0.56, 2.029, 14.173], [-3.279, 2.021, 14.111], [-6.427, 4.842, 14.199], [-9.173, 4.849, 14.137], [-4.848, 3.421, 15.598], [-10.737, 3.442, 15.598], [-7.83, 3.368, 15.649], [-1.949, 3.494, 15.662], [-10.724, 0.661, 15.672], [-4.847, 0.689, 15.671], [-7.834, 0.767, 15.707], [-1.955, 0.585, 15.724], [-6.359, 4.824, 17.19], [-9.256, 4.821, 17.227], [-0.474, 2.054, 17.197], [-9.33, 2.07, 17.228], [-6.306, 2.068, 17.194], [-3.38, 2.059, 17.237], [-3.453, 4.809, 17.223], [-0.422, 4.811, 17.189], [-6.351, 4.821, 19.685], [-3.4, 4.817, 19.731], [-0.459, 4.819, 19.694], [-9.283, 4.821, 19.729], [-6.348, 2.054, 19.699], [-3.404, 2.052, 19.732], [-0.465, 2.053, 19.686], [-9.277, 2.054, 19.734], [-4.91, 3.441, 21.262], [-1.897, 3.43, 21.259], [-10.79, 3.432, 21.262], [-7.782, 3.443, 21.265], [-4.908, 0.66, 21.261], [-1.898, 0.67, 21.259], [-10.791, 0.669, 21.261], [-7.783, 0.658, 21.266], [-6.348, 4.826, 22.842], [-3.396, 4.825, 22.764], [-0.472, 4.826, 22.854], [-9.291, 4.823, 22.76], [-6.35, 2.046, 22.853], [-3.403, 2.05, 22.759], [-0.47, 2.049, 22.846], [-9.286, 2.047, 22.77]]}}, {"contact_face": "(100)", "contact_strains_percent": [2.4, -1.5], "area_angstrom2": 65.2, "formula": "Cu16Ga40Ge39Si39", "electron_barrier_eV": 0.9, "hole_barrier_eV": 0.13, "interface_energy_J_per_m2": 0.82, "k_mesh": [6, 2, 1], "largest_force_eV_per_angstrom": 0.04, "relaxation_settled": true, "thickest_mixed_layer_angstrom": 0.0, "contact_atoms": 56, "contact_atoms_over_3.6_angstrom_from_the_semiconductors": 40, "structure_from_the_learned_potential": {"lattice_angstrom": [[0.0, 5.545, 0.0], [-11.762, 0.0, 0.0], [3.907, -0.004, 39.428]], "species": ["Ga", "Ga", "Ga", "Ga", "Ga", "Ga", "Ga", "Ga", "Cu", "Cu", "Cu", "Cu", "Ga", "Ga", "Ga", "Ga", "Ga", "Ga", "Ga", "Ga", "Si", "Si", "Si", "Ge", "Ge", "Ge", "Ge", "Ge", "Ge", "Si", "Si", "Si", "Si", "Si", "Si", "Ge", "Ge", "Ge", "Si", "Si", "Si", "Ge", "Ge", "Ge", "Si", "Si", "Si", "Ge", "Ge", "Ge", "Si", "Si", "Si", "Ge", "Ge", "Ge", "Si", "Si", "Si", "Ge", "Ge", "Ge", "Si", "Si", "Si", "Ge", "Ge", "Ge", "Si", "Si", "Si", "Ge", "Ge", "Ge", "Si", "Si", "Si", "Ge", "Ge", "Ge", "Ge", "Ge", "Ge", "Si", "Si", "Si", "Si", "Si", "Si", "Ge", "Ge", "Ge", "Ge", "Ge", "Ge", "Si", "Si", "Si", "Ga", "Ga", "Ga", "Ga", "Ga", "Ga", "Ga", "Ga", "Cu", "Cu", "Cu", "Cu", "Ga", "Ga", "Ga", "Ga", "Ga", "Ga", "Ga", "Ga", "Cu", "Cu", "Cu", "Cu", "Ga", "Ga", "Ga", "Ga", "Ga", "Ga", "Ga", "Ga", "Cu", "Cu", "Cu", "Cu"], "cartesian_positions_angstrom": [[-9.464, 4.839, -16.941], [-6.182, 4.835, -16.94], [-3.586, 2.046, -16.933], [-3.684, 4.807, -16.889], [-0.201, 4.804, -16.885], [-0.298, 2.042, -16.926], [-9.565, 2.074, -16.866], [-6.083, 2.07, -16.864], [-1.946, 0.564, -15.548], [-7.827, 3.4, -15.54], [-1.944, 3.487, -15.541], [-7.825, 0.781, -15.526], [-0.145, 4.94, -14.088], [-3.75, 4.944, -14.09], [-9.262, 4.831, -14.066], [-9.642, 1.938, -14.058], [-6.013, 1.931, -14.049], [-6.396, 4.824, -14.061], [-3.364, 2.04, -14.047], [-0.54, 2.035, -14.03], [-1.952, 2.62, -11.85], [-9.753, 2.803, -11.781], [-5.913, 2.807, -11.779], [-7.834, 4.28, -11.785], [-0.04, 4.113, -11.734], [-3.86, 4.114, -11.735], [-9.798, 1.393, -9.824], [-5.87, 1.393, -9.824], [-1.953, 1.346, -9.82], [0.008, 5.538, -9.809], [-3.916, 5.539, -9.81], [-7.835, 5.586, -9.799], [-1.956, 2.765, -7.869], [-5.872, 2.768, -7.851], [-9.801, 2.767, -7.851], [-7.835, 4.155, -7.86], [-11.755, 4.156, -7.844], [-3.915, 4.157, -7.845], [0.0, -0.0, -5.883], [-7.839, -0.008, -5.89], [-3.917, 0.0, -5.884], [-1.957, 1.391, -5.891], [-9.796, 1.384, -5.884], [-5.879, 1.384, -5.884], [-9.802, 2.772, -3.921], [-5.881, 2.772, -3.921], [-1.96, 2.772, -3.921], [0.0, 4.158, -3.921], [-7.841, 4.158, -3.921], [-3.921, 4.158, -3.921], [-7.841, 0.0, -1.96], [-3.921, 0.0, -1.96], [0.0, 0.0, -1.96], [-9.802, 1.386, -1.96], [-5.881, 1.386, -1.96], [-1.96, 1.386, -1.96], [-5.881, 2.772, 0.0], [-1.96, 2.772, 0.0], [-9.802, 2.772, 0.0], [-7.841, 4.158, 0.0], [-3.921, 4.158, 0.0], [0.0, 4.158, 0.0], [-3.921, 0.0, 1.96], [0.0, 0.0, 1.96], [-7.841, 0.0, 1.96], [-5.881, 1.386, 1.96], [-1.96, 1.386, 1.96], [-9.802, 1.386, 1.96], [-1.96, 2.772, 3.921], [-9.802, 2.772, 3.921], [-5.881, 2.772, 3.921], [-3.921, 4.158, 3.921], [0.0, 4.158, 3.921], [-7.841, 4.158, 3.921], [-0.002, -0.001, 5.883], [-7.846, -0.001, 5.884], [-3.924, -0.008, 5.89], [-1.964, 1.384, 5.885], [-9.804, 1.39, 5.891], [-5.881, 1.384, 5.885], [-11.768, 4.154, 7.844], [-7.845, 4.155, 7.845], [-3.926, 4.153, 7.86], [-1.964, 2.765, 7.852], [-5.891, 2.766, 7.853], [-9.808, 2.764, 7.869], [-3.931, 5.579, 9.802], [-0.011, 5.533, 9.809], [-7.85, 5.533, 9.812], [-9.811, 1.34, 9.816], [-1.966, 1.385, 9.822], [-5.893, 1.386, 9.823], [-7.903, 4.102, 11.734], [-11.722, 4.104, 11.733], [-3.932, 4.269, 11.787], [-2.01, 2.798, 11.778], [-5.853, 2.796, 11.781], [-9.815, 2.61, 11.847], [-8.397, 2.026, 14.03], [-2.494, 4.819, 14.063], [-11.224, 2.027, 14.043], [-2.114, 1.925, 14.051], [-5.734, 1.926, 14.054], [-5.366, 4.821, 14.078], [-11.607, 4.931, 14.086], [-8.006, 4.932, 14.086], [-3.924, 0.771, 15.529], [-9.805, 3.477, 15.538], [-3.924, 3.393, 15.544], [-9.808, 0.558, 15.548], [-8.157, 2.037, 16.926], [-2.182, 2.063, 16.867], [-5.66, 2.066, 16.869], [-8.062, 4.798, 16.88], [-2.279, 4.829, 16.942], [-11.542, 4.8, 16.886], [-11.447, 2.04, 16.936], [-5.563, 4.832, 16.951], [-9.801, 0.624, 18.291], [-3.92, 0.712, 18.295], [-9.8, 3.463, 18.294], [-3.92, 3.4, 18.293], [-2.218, 2.046, 19.715], [-8.145, 2.044, 19.714], [-2.267, 4.819, 19.716], [-8.099, 4.819, 19.712], [-11.45, 2.047, 19.717], [-5.616, 2.05, 19.717], [-11.496, 4.822, 19.714], [-5.567, 4.823, 19.719], [-9.798, 0.625, 21.138], [-3.917, 0.714, 21.14], [-9.797, 3.466, 21.135], [-3.919, 3.401, 21.142]]}, "structure_relaxed_in_r2scan": {"lattice_angstrom": [[0.0, 5.545, 0.0], [-11.762, 0.0, 0.0], [3.905, -0.006, 39.312]], "species": ["Ga", "Ga", "Ga", "Ga", "Ga", "Ga", "Ga", "Ga", "Cu", "Cu", "Cu", "Cu", "Ga", "Ga", "Ga", "Ga", "Ga", "Ga", "Ga", "Ga", "Si", "Si", "Si", "Ge", "Ge", "Ge", "Ge", "Ge", "Ge", "Si", "Si", "Si", "Si", "Si", "Si", "Ge", "Ge", "Ge", "Si", "Si", "Si", "Ge", "Ge", "Ge", "Si", "Si", "Si", "Ge", "Ge", "Ge", "Si", "Si", "Si", "Ge", "Ge", "Ge", "Si", "Si", "Si", "Ge", "Ge", "Ge", "Si", "Si", "Si", "Ge", "Ge", "Ge", "Si", "Si", "Si", "Ge", "Ge", "Ge", "Si", "Si", "Si", "Ge", "Ge", "Ge", "Ge", "Ge", "Ge", "Si", "Si", "Si", "Si", "Si", "Si", "Ge", "Ge", "Ge", "Ge", "Ge", "Ge", "Si", "Si", "Si", "Ga", "Ga", "Ga", "Ga", "Ga", "Ga", "Ga", "Ga", "Cu", "Cu", "Cu", "Cu", "Ga", "Ga", "Ga", "Ga", "Ga", "Ga", "Ga", "Ga", "Cu", "Cu", "Cu", "Cu", "Ga", "Ga", "Ga", "Ga", "Ga", "Ga", "Ga", "Ga", "Cu", "Cu", "Cu", "Cu"], "cartesian_positions_angstrom": [[-9.456, 4.836, -16.895], [-6.195, 4.835, -16.894], [-3.578, 2.053, -16.891], [-3.683, 4.813, -16.859], [-0.207, 4.813, -16.856], [-0.311, 2.053, -16.886], [-9.566, 2.073, -16.843], [-6.087, 2.071, -16.839], [-1.947, 0.532, -15.541], [-7.828, 3.392, -15.541], [-1.946, 3.491, -15.546], [-7.828, 0.818, -15.521], [-0.104, 4.958, -14.098], [-3.79, 4.958, -14.099], [-9.216, 4.85, -14.077], [-9.678, 1.928, -14.064], [-5.979, 1.925, -14.061], [-6.444, 4.848, -14.075], [-3.316, 2.028, -14.052], [-0.59, 2.026, -14.041], [-1.954, 2.624, -11.824], [-9.754, 2.797, -11.776], [-5.915, 2.8, -11.776], [-7.836, 4.28, -11.784], [-0.033, 4.116, -11.742], [-3.873, 4.117, -11.743], [-9.801, 1.389, -9.822], [-5.872, 1.39, -9.824], [-1.955, 1.347, -9.804], [0.006, 5.534, -9.806], [-3.916, 5.535, -9.806], [-7.836, 5.579, -9.789], [-1.957, 2.77, -7.862], [-5.875, 2.768, -7.852], [-9.801, 2.768, -7.852], [-7.838, 4.155, -7.854], [-11.755, 4.155, -7.842], [-3.921, 4.155, -7.843], [0.0, 0.0, -5.883], [-7.839, -0.006, -5.886], [-3.917, 0.0, -5.883], [-1.958, 1.392, -5.889], [-9.798, 1.385, -5.886], [-5.88, 1.385, -5.886], [-9.802, 2.772, -3.921], [-5.881, 2.772, -3.921], [-1.96, 2.772, -3.921], [0.0, 4.158, -3.921], [-7.841, 4.158, -3.921], [-3.921, 4.158, -3.921], [-7.841, 0.0, -1.96], [-3.921, 0.0, -1.96], [0.0, 0.0, -1.96], [-9.802, 1.386, -1.96], [-5.881, 1.386, -1.96], [-1.96, 1.386, -1.96], [-5.881, 2.772, 0.0], [-1.96, 2.772, 0.0], [-9.802, 2.772, 0.0], [-7.841, 4.158, 0.0], [-3.921, 4.158, 0.0], [0.0, 4.158, 0.0], [-3.921, 0.0, 1.96], [0.0, 0.0, 1.96], [-7.841, 0.0, 1.96], [-5.881, 1.386, 1.96], [-1.96, 1.386, 1.96], [-9.802, 1.386, 1.96], [-1.96, 2.772, 3.921], [-9.802, 2.772, 3.921], [-5.881, 2.772, 3.921], [-3.921, 4.158, 3.921], [0.0, 4.158, 3.921], [-7.841, 4.158, 3.921], [-0.001, -0.001, 5.885], [-7.845, -0.002, 5.885], [-3.923, -0.008, 5.888], [-1.964, 1.384, 5.887], [-9.804, 1.391, 5.891], [-5.882, 1.384, 5.888], [-11.769, 4.153, 7.846], [-7.842, 4.153, 7.846], [-3.924, 4.153, 7.858], [-1.962, 2.766, 7.856], [-5.887, 2.766, 7.856], [-9.805, 2.767, 7.866], [-3.926, 5.575, 9.796], [-0.006, 5.53, 9.812], [-7.846, 5.53, 9.811], [-9.807, 1.343, 9.808], [-1.962, 1.386, 9.828], [-5.89, 1.387, 9.829], [-7.889, 4.112, 11.749], [-11.729, 4.111, 11.75], [-3.927, 4.275, 11.793], [-2.009, 2.793, 11.784], [-5.847, 2.794, 11.786], [-9.809, 2.619, 11.832], [-8.446, 2.02, 14.056], [-2.541, 4.842, 14.088], [-11.172, 2.022, 14.063], [-2.076, 1.921, 14.073], [-5.772, 1.921, 14.076], [-5.313, 4.841, 14.096], [-11.648, 4.95, 14.111], [-7.962, 4.952, 14.108], [-3.924, 0.812, 15.537], [-9.804, 3.484, 15.562], [-3.922, 3.387, 15.561], [-9.805, 0.526, 15.557], [-8.169, 2.047, 16.906], [-2.185, 2.065, 16.862], [-5.659, 2.067, 16.864], [-8.067, 4.807, 16.875], [-2.292, 4.83, 16.916], [-11.539, 4.807, 16.878], [-11.436, 2.047, 16.91], [-5.551, 4.83, 16.919], [-9.802, 0.631, 18.249], [-3.921, 0.709, 18.243], [-9.802, 3.475, 18.263], [-3.921, 3.393, 18.26], [-2.212, 2.059, 19.671], [-8.174, 2.044, 19.669], [-2.303, 4.836, 19.671], [-8.086, 4.816, 19.669], [-11.429, 2.045, 19.67], [-5.629, 2.059, 19.67], [-11.516, 4.818, 19.67], [-5.539, 4.836, 19.672], [-9.8, 0.63, 21.091], [-3.92, 0.71, 21.101], [-9.8, 3.476, 21.078], [-3.921, 3.392, 21.085]]}}, {"contact_face": "(100)", "contact_strains_percent": [4.4, -3.5], "area_angstrom2": 65.2, "formula": "Cu16Ga40Ge39Si39", "electron_barrier_eV": 0.99, "hole_barrier_eV": 0.05, "interface_energy_J_per_m2": 0.68, "k_mesh": [6, 2, 1], "largest_force_eV_per_angstrom": 0.069, "relaxation_settled": true, "thickest_mixed_layer_angstrom": 0.0, "contact_atoms": 56, "contact_atoms_over_3.6_angstrom_from_the_semiconductors": 42, "structure_from_the_learned_potential": {"lattice_angstrom": [[0.0, 5.545, 0.0], [-11.762, 0.0, 0.0], [1.952, -0.009, 39.559]], "species": ["Ga", "Ga", "Ga", "Ga", "Ga", "Ga", "Ga", "Ga", "Cu", "Cu", "Cu", "Cu", "Ga", "Ga", "Ga", "Ga", "Ga", "Ga", "Ga", "Ga", "Si", "Si", "Ge", "Si", "Ge", "Ge", "Ge", "Si", "Ge", "Ge", "Si", "Si", "Si", "Si", "Si", "Ge", "Ge", "Ge", "Si", "Si", "Si", "Ge", "Ge", "Ge", "Si", "Si", "Si", "Ge", "Ge", "Ge", "Si", "Si", "Si", "Ge", "Ge", "Ge", "Si", "Si", "Si", "Ge", "Ge", "Ge", "Si", "Si", "Si", "Ge", "Ge", "Ge", "Si", "Si", "Si", "Ge", "Ge", "Ge", "Si", "Si", "Si", "Ge", "Ge", "Ge", "Ge", "Ge", "Ge", "Si", "Si", "Si", "Si", "Si", "Ge", "Ge", "Si", "Ge", "Ge", "Ge", "Si", "Ge", "Si", "Si", "Ga", "Ga", "Ga", "Ga", "Ga", "Ga", "Ga", "Ga", "Cu", "Cu", "Cu", "Cu", "Ga", "Ga", "Ga", "Ga", "Ga", "Ga", "Ga", "Ga", "Cu", "Cu", "Cu", "Cu", "Ga", "Ga", "Ga", "Ga", "Ga", "Ga", "Ga", "Ga", "Cu", "Cu", "Cu", "Cu"], "cartesian_positions_angstrom": [[-11.753, 1.925, -17.091], [-5.872, 4.961, -17.075], [-2.96, 5.002, -16.973], [-8.782, 5.002, -16.973], [-2.91, 1.885, -16.964], [-8.832, 1.884, -16.959], [-11.755, 5.011, -16.873], [-5.874, 1.875, -16.854], [-1.547, 3.503, -15.546], [-10.197, 3.502, -15.546], [-4.32, 3.392, -15.533], [-7.423, 3.392, -15.531], [0.001, 1.88, -14.456], [-5.878, 5.016, -14.419], [-11.748, 4.976, -14.067], [-5.863, 1.924, -14.032], [-8.596, 5.008, -14.03], [-3.158, 5.015, -14.034], [-2.689, 1.9, -13.994], [-9.071, 1.894, -13.993], [-5.872, 2.872, -11.815], [-2.006, 2.724, -11.774], [-11.753, 4.055, -11.784], [-9.742, 2.722, -11.773], [-7.868, 4.217, -11.738], [-3.876, 4.221, -11.738], [-5.874, 1.441, -9.852], [-11.756, 5.506, -9.85], [-1.945, 1.357, -9.813], [-9.802, 1.356, -9.812], [-7.822, 5.586, -9.796], [-3.928, 5.587, -9.795], [-1.952, 2.77, -7.86], [-9.8, 2.769, -7.86], [-5.876, 2.782, -7.856], [-11.756, 4.157, -7.856], [-3.916, 4.166, -7.852], [-7.834, 4.166, -7.852], [0.002, 0.0, -5.89], [-7.841, 0.0, -5.884], [-3.916, 0.0, -5.884], [-1.956, 1.39, -5.888], [-9.798, 1.39, -5.888], [-5.877, 1.388, -5.892], [-9.802, 2.772, -3.921], [-5.881, 2.772, -3.921], [-1.96, 2.772, -3.921], [0.0, 4.158, -3.921], [-7.841, 4.158, -3.921], [-3.921, 4.158, -3.921], [-7.841, 0.0, -1.96], [-3.921, 0.0, -1.96], [0.0, 0.0, -1.96], [-9.802, 1.386, -1.96], [-5.881, 1.386, -1.96], [-1.96, 1.386, -1.96], [-5.881, 2.772, 0.0], [-1.96, 2.772, 0.0], [-9.802, 2.772, 0.0], [-7.841, 4.158, 0.0], [-3.921, 4.158, 0.0], [0.0, 4.158, 0.0], [-3.921, 0.0, 1.96], [0.0, 0.0, 1.96], [-7.841, 0.0, 1.96], [-5.881, 1.386, 1.96], [-1.96, 1.386, 1.96], [-9.802, 1.386, 1.96], [-1.96, 2.772, 3.921], [-9.802, 2.772, 3.921], [-5.881, 2.772, 3.921], [-3.921, 4.158, 3.921], [0.0, 4.158, 3.921], [-7.841, 4.158, 3.921], [-0.005, -0.002, 5.885], [-7.843, -0.002, 5.885], [-3.924, -0.002, 5.89], [-1.962, 1.388, 5.887], [-9.803, 1.386, 5.891], [-5.883, 1.387, 5.886], [-11.763, 4.162, 7.852], [-7.846, 4.161, 7.852], [-3.924, 4.153, 7.855], [-9.807, 2.777, 7.857], [-5.883, 2.765, 7.858], [-1.967, 2.766, 7.859], [-11.756, 5.58, 9.796], [-7.862, 5.579, 9.796], [-5.88, 1.349, 9.809], [-1.974, 1.35, 9.809], [-3.927, 5.5, 9.849], [-9.807, 1.433, 9.853], [-0.043, 4.206, 11.736], [-7.814, 4.208, 11.738], [-5.94, 2.714, 11.77], [-3.928, 4.045, 11.779], [-1.918, 2.712, 11.772], [-9.809, 2.861, 11.817], [-1.225, 1.887, 13.988], [-6.594, 1.877, 13.988], [-0.747, 5.005, 14.028], [-7.078, 4.995, 14.029], [-9.811, 1.91, 14.034], [-3.924, 4.963, 14.064], [-9.791, 5.002, 14.434], [-3.91, 1.866, 14.461], [-11.355, 3.385, 15.536], [-8.239, 3.377, 15.535], [-5.474, 3.487, 15.546], [-2.357, 3.494, 15.545], [-9.799, 1.864, 16.85], [-3.919, 5.002, 16.868], [-6.835, 1.871, 16.964], [-0.997, 1.876, 16.964], [-0.95, 4.993, 16.976], [-6.884, 4.988, 16.975], [-9.798, 4.948, 17.084], [-3.915, 1.916, 17.095], [-2.438, 3.469, 18.363], [-5.396, 3.465, 18.363], [-8.324, 3.395, 18.36], [-11.272, 3.399, 18.361], [-0.977, 1.887, 19.78], [-3.917, 1.884, 19.803], [-6.859, 1.884, 19.782], [-9.798, 1.883, 19.757], [-0.979, 4.978, 19.782], [-3.919, 4.979, 19.762], [-6.859, 4.976, 19.781], [-9.798, 4.977, 19.8], [-2.447, 3.399, 21.203], [-5.391, 3.398, 21.202], [-8.319, 3.466, 21.202], [-11.278, 3.468, 21.2]]}, "structure_relaxed_in_r2scan": {"lattice_angstrom": [[0.0, 5.545, 0.0], [-11.762, 0.0, 0.0], [1.955, -0.015, 39.453]], "species": ["Ga", "Ga", "Ga", "Ga", "Ga", "Ga", "Ga", "Ga", "Cu", "Cu", "Cu", "Cu", "Ga", "Ga", "Ga", "Ga", "Ga", "Ga", "Ga", "Ga", "Si", "Si", "Ge", "Si", "Ge", "Ge", "Ge", "Si", "Ge", "Ge", "Si", "Si", "Si", "Si", "Si", "Ge", "Ge", "Ge", "Si", "Si", "Si", "Ge", "Ge", "Ge", "Si", "Si", "Si", "Ge", "Ge", "Ge", "Si", "Si", "Si", "Ge", "Ge", "Ge", "Si", "Si", "Si", "Ge", "Ge", "Ge", "Si", "Si", "Si", "Ge", "Ge", "Ge", "Si", "Si", "Si", "Ge", "Ge", "Ge", "Si", "Si", "Si", "Ge", "Ge", "Ge", "Ge", "Ge", "Ge", "Si", "Si", "Si", "Si", "Si", "Ge", "Ge", "Si", "Ge", "Ge", "Ge", "Si", "Ge", "Si", "Si", "Ga", "Ga", "Ga", "Ga", "Ga", "Ga", "Ga", "Ga", "Cu", "Cu", "Cu", "Cu", "Ga", "Ga", "Ga", "Ga", "Ga", "Ga", "Ga", "Ga", "Cu", "Cu", "Cu", "Cu", "Ga", "Ga", "Ga", "Ga", "Ga", "Ga", "Ga", "Ga", "Cu", "Cu", "Cu", "Cu"], "cartesian_positions_angstrom": [[-11.755, 1.916, -17.167], [-5.874, 4.988, -17.15], [-2.952, 5.016, -16.904], [-8.796, 5.013, -16.905], [-2.926, 1.89, -16.899], [-8.821, 1.887, -16.895], [-11.757, 5.001, -16.783], [-5.875, 1.9, -16.77], [-1.544, 3.498, -15.545], [-10.206, 3.494, -15.544], [-4.331, 3.41, -15.534], [-7.417, 3.405, -15.533], [-0.004, 1.814, -14.606], [-5.882, 5.094, -14.576], [-11.745, 4.954, -14.052], [-5.857, 1.955, -14.022], [-8.458, 5.063, -14.018], [-3.307, 5.071, -14.014], [-2.547, 1.864, -13.97], [-9.225, 1.851, -13.966], [-5.875, 2.852, -11.778], [-2.006, 2.727, -11.737], [-11.757, 4.059, -11.764], [-9.749, 2.724, -11.735], [-7.868, 4.205, -11.732], [-3.886, 4.21, -11.728], [-5.878, 1.423, -9.836], [-11.759, 5.505, -9.839], [-1.95, 1.353, -9.795], [-9.804, 1.35, -9.794], [-7.828, 5.573, -9.791], [-3.926, 5.576, -9.788], [-1.954, 2.769, -7.851], [-9.802, 2.768, -7.851], [-5.878, 2.776, -7.85], [-11.759, 4.154, -7.852], [-3.921, 4.159, -7.848], [-7.835, 4.159, -7.849], [0.002, 0.0, -5.889], [-7.841, -0.002, -5.883], [-3.917, -0.002, -5.883], [-1.959, 1.388, -5.884], [-9.799, 1.388, -5.883], [-5.879, 1.384, -5.888], [-9.802, 2.772, -3.921], [-5.881, 2.772, -3.921], [-1.96, 2.772, -3.921], [0.0, 4.158, -3.921], [-7.841, 4.158, -3.921], [-3.921, 4.158, -3.921], [-7.841, 0.0, -1.96], [-3.921, 0.0, -1.96], [0.0, 0.0, -1.96], [-9.802, 1.386, -1.96], [-5.881, 1.386, -1.96], [-1.96, 1.386, -1.96], [-5.881, 2.772, 0.0], [-1.96, 2.772, 0.0], [-9.802, 2.772, 0.0], [-7.841, 4.158, 0.0], [-3.921, 4.158, 0.0], [0.0, 4.158, 0.0], [-3.921, 0.0, 1.96], [0.0, 0.0, 1.96], [-7.841, 0.0, 1.96], [-5.881, 1.386, 1.96], [-1.96, 1.386, 1.96], [-9.802, 1.386, 1.96], [-1.96, 2.772, 3.921], [-9.802, 2.772, 3.921], [-5.881, 2.772, 3.921], [-3.921, 4.158, 3.921], [0.0, 4.158, 3.921], [-7.841, 4.158, 3.921], [-0.003, -0.004, 5.885], [-7.841, -0.005, 5.886], [-3.922, -0.002, 5.891], [-1.961, 1.387, 5.885], [-9.803, 1.383, 5.89], [-5.883, 1.387, 5.884], [-11.761, 4.156, 7.851], [-7.846, 4.155, 7.852], [-3.923, 4.15, 7.855], [-9.804, 2.772, 7.855], [-5.88, 2.764, 7.855], [-1.966, 2.765, 7.855], [-11.756, 5.569, 9.794], [-7.854, 5.566, 9.798], [-5.877, 1.345, 9.799], [-1.97, 1.348, 9.801], [-3.923, 5.499, 9.845], [-9.804, 1.417, 9.842], [-0.033, 4.203, 11.736], [-7.813, 4.198, 11.741], [-5.932, 2.716, 11.742], [-3.924, 4.054, 11.773], [-1.912, 2.721, 11.746], [-9.806, 2.843, 11.788], [-1.371, 1.855, 13.979], [-6.448, 1.84, 13.976], [-0.597, 5.067, 14.025], [-7.219, 5.05, 14.03], [-9.824, 1.943, 14.034], [-3.947, 4.942, 14.066], [-9.789, 5.081, 14.6], [-3.909, 1.803, 14.628], [-11.348, 3.399, 15.55], [-8.254, 3.391, 15.55], [-5.473, 3.48, 15.563], [-2.367, 3.488, 15.562], [-9.801, 1.892, 16.789], [-3.919, 4.987, 16.802], [-6.855, 1.875, 16.919], [-0.986, 1.88, 16.922], [-0.962, 5.004, 16.927], [-6.878, 4.998, 16.931], [-9.802, 4.975, 17.175], [-3.921, 1.905, 17.188], [-2.408, 3.486, 18.306], [-5.432, 3.482, 18.307], [-8.295, 3.394, 18.308], [-11.306, 3.397, 18.308], [-0.98, 1.902, 19.741], [-3.92, 1.904, 19.83], [-6.861, 1.899, 19.741], [-9.801, 1.904, 19.65], [-0.98, 4.98, 19.742], [-3.92, 4.971, 19.655], [-6.86, 4.978, 19.743], [-9.801, 4.971, 19.828], [-2.415, 3.393, 21.177], [-5.425, 3.392, 21.177], [-8.289, 3.483, 21.178], [-11.312, 3.484, 21.177]]}}], "notes_on_the_results": {"notes": ["at hole barriers under 0.13 eV the Fermi level is inside r²SCAN's own valence band, whose holes may hold the barrier up", "the search could add or remove atoms at the chemical potentials given, as if from a reservoir, and the interface energy includes what that gained; had the two crystals been their only source, with pure elements left over, the same cells would give 0.79 J/m², or less if those elements reacted in turn"]}, "run_times": ["structure search with the learned potential PET-MAD, 4 runs (134 to 224 atoms): 455 to 982 s each on 16 vCPUs (AMD EPYC, Intel Xeon).", "r²SCAN relaxation in our DFT code (224 atoms): 345 s on 60 vCPUs (Intel Xeon).", "r²SCAN single point in our DFT code (224 atoms): 1,038 s on 60 vCPUs (AMD EPYC).", "r²SCAN relaxation in our DFT code, 3 runs (134 to 150 atoms): 136 to 185 s each on 16 vCPUs (AMD EPYC, Intel Xeon).", "r²SCAN single point in our DFT code, 3 runs (134 to 150 atoms): 136 to 168 s each on 16 vCPUs (AMD EPYC, Intel Xeon)."]}